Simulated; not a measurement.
{"formula": "(NH4)3Zr2(SO4)F9·2H2O", "space_group": "C2/m", "property": "spin–orbit splittings at the band edges", "method": {"name": "r²SCAN with spin–orbit coupling", "program": "dft", "known_error": "In our tests on 11 semiconductors with no atom heavier than tellurium, r²SCAN's split-off energies were typically 5% under the measured ones (in Carrier and Wei, arXiv:cond-mat/0403409), while its gaps are usually too narrow, and its spin splittings have had only one test against measurement (Sakano et al., arXiv:1205.3005)."}, "notes": ["The bands, and so the gap, were made self-consistent with spin–orbit coupling, with no atom moved.", "The crystal has an inversion, which with time reversal keeps every level twofold, so no band's spins are split.", "Coordinates of k are in the reciprocal axes of the conventional cell.", "The remaining notes are on the crystal's structure and ground state.", "The gap in r²SCAN+rVV10 is typically 20 to 30% too narrow, by our tests."], "values": {"r²SCAN_gap_without_the_coupling_eV": 5.01, "r²SCAN_gap_with_the_coupling_eV": 5.01, "valence_top_at": "zone-boundary point k = (1, 0, −0.5)", "conduction_bottom_at": "near k = (0, 0.5, 0.5)", "valence_spin_splitting_meV": 0, "valence_spin_splitting_coefficient_α_eV_Å": 0, "conduction_spin_splitting_meV": 0, "conduction_spin_splitting_coefficient_α_eV_Å": 0}, "structure": {"cell": {"a": 12.12, "b": 10.048, "c": 11.831, "beta": 116.72}, "sites": [["N", "4g", 0, 0.1822, 0], ["N", "4i", 0.3122, 0, 0.7107], ["N", "4i", 0.3287, 0, 0.3455], ["H", "4i", 0.3678, 0, 0.6663], ["H", "4i", 0.3716, 0, 0.4423], ["H", "4i", 0.363, 0, 0.8065], ["H", "4i", 0.3952, 0, 0.3152], ["H", "8j", 0.0392, 0.2394, 0.0793], ["H", "8j", 0.0688, 0.1239, 0.9967], ["H", "8j", 0.0965, 0.3347, 0.8235], ["H", "8j", 0.1712, 0.1949, 0.8474], ["H", "8j", 0.2265, 0.4171, 0.6862], ["H", "8j", 0.2438, 0.4178, 0.3164], ["Zr", "8j", 0.0648, 0.1796, 0.387], ["S", "4i", 0.2964, 0, 0.0006], ["O", "4i", 0.1826, 0, 0.0173], ["O", "4i", 0.4061, 0, 0.1287], ["O", "8j", 0.0919, 0.2418, 0.7958], ["O", "8j", 0.1977, 0.3791, 0.0681], ["F", "4f", 0.25, 0.25, 0.5], ["F", "4i", 0.0305, 0, 0.706], ["F", "4i", 0.1734, 0, 0.4578], ["F", "8j", 0.048, 0.3733, 0.4023], ["F", "8j", 0.1004, 0.1666, 0.5829], ["F", "8j", 0.1398, 0.1868, 0.2667]], "relaxed_in": "r²SCAN+rVV10", "starting_structure": "a measured one from the Crystallography Open Database"}, "ground_state": {"method": "r²SCAN+rVV10", "program": "dft", "energy_above_hull_meV_per_atom": 0, "magnetic_order": "none"}, "notes_on_the_results": {"notes": ["Without the coupling, neither edge is a threefold level that lies clear of the other bands, so no split-off energy is given."]}, "run_times": {"this_property": ["r²SCAN single point, 2 runs (74 atoms): 14 s (18 k-points) and 23 s (60 k-points) on 16 vCPUs (Intel Xeon).", "r²SCAN single point with band energies, 2 runs (74 atoms, 18 k-points): 25 s (bands at 58 k-points) and 41 s (bands at 41 k-points) on 16 vCPUs.", "r²SCAN+SOC single point with band energies (74 atoms, 18 k-points, with a search for the band edges over many further k-points): 33 s on 16 vCPUs (AMD EPYC).", "Together these used 36 vCPU-minutes."]}}